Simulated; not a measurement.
{"formula": "La6SnAs2Te3", "space_group": "C2/m", "property": "electric field gradients and quadrupole couplings", "method": {"name": "r²SCAN+rVV10", "program": "dft", "known_error": "In our tests on 74 crystals, 83 quadrupole couplings of various elements lay typically 10% from the measured ones, and within 25% four times in five, though small ones can be far off."}, "notes": ["The gradients are for atoms at rest. Vzz is the tensor's principal value of largest size. A coupling is the size of eQVzz/h, for the isotope's tabulated quadrupole moment Q (Stone, IAEA, INDC(NDS)-0833, 2021). A site's number counts its element's sites in the structure's order.", "Spin–orbit coupling is left out, which can move the gradients at and beside Sn and Te. In our tests it moved some heavy elements' by next to nothing, and Bi's in Bi₂Se₃ by over half."], "caution": "Some of these results are doubtful; see the notes after them.", "values": {"sites": {"La1": {"Vzz_1e21_V_per_m2": -3.43, "asymmetry": 0.04, "isotope": "139La", "quadrupole_coupling_size_MHz": 17.1, "highest_NQR_line_MHz": 3.66}, "La2": {"Vzz_1e21_V_per_m2": 0.55, "asymmetry": 0.05, "isotope": "139La", "quadrupole_coupling_size_MHz": 2.73, "highest_NQR_line_MHz": 0.585}, "La3": {"Vzz_1e21_V_per_m2": 3.46, "asymmetry": 0.19, "isotope": "139La", "quadrupole_coupling_size_MHz": 17.2, "highest_NQR_line_MHz": 3.68}, "Sn": {"Vzz_1e21_V_per_m2": 1.68, "asymmetry": 0.14}, "As": {"Vzz_1e21_V_per_m2": 1.1, "asymmetry": 0.9, "Vzz_axis": "at 64° to its shortest bond (to La)", "isotope": "75As", "quadrupole_coupling_size_MHz": 8.24, "highest_NQR_line_MHz": 4.64}, "Te1": {"Vzz_1e21_V_per_m2": -2.64, "asymmetry": 0.82}, "Te2": {"Vzz_1e21_V_per_m2": -1.5, "asymmetry": 0.35}}}, "structure": {"cell": {"a": 19.766, "b": 4.502, "c": 9.076, "beta": 104.02}, "sites": [["La", "4i", 0.1653, 0, 0.1002], ["La", "4i", 0.1725, 0, 0.5695], ["La", "4i", 0.4932, 0, 0.7524], ["Sn", "2a", 0, 0, 0], ["As", "4i", 0.3314, 0, 0.6637], ["Te", "2c", 0, 0, 0.5], ["Te", "4i", 0.3346, 0, 0.1682]], "relaxed_in": "r²SCAN+rVV10", "starting_structure": "a calculated one from the Alexandria database"}, "ground_state": {"method": "r²SCAN+rVV10", "program": "dft", "energy_above_hull_meV_per_atom": 10, "magnetic_order": "none"}, "notes_on_the_results": {"notes": ["By Löwdin's projections, As's p orbital along the axis of Vzz holds 1.33 electrons, and the two across it 1.32 each on average. These counts move charge from anions to cations, so they compare only between sites with like neighbours, and to about 0.03 electron. In our tests an imbalance of under 0.2 electron followed the gradient poorly.", "At La1, La2, La3, Sn, Te1 and Te2, a coarser mesh of k-points may change the gradient by up to a quarter, or by 0.04 × 10²¹ V/m² where it is small.", "Where the asymmetry is near 1, Vzz's sign and axis say little."]}, "run_times": {"this_property": ["r²SCAN+rVV10 single point with electric field gradients, 2 runs (12 atoms): 26 s (270 k-points) and 46 s (525 k-points) on 16 vCPUs (AMD EPYC).", "r²SCAN+rVV10 single point (12 atoms, 270 k-points): 38 s on 16 vCPUs (AMD EPYC).", "Together these used 29 vCPU-minutes."]}}